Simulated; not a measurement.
{"material": "amorphous Sb₁₆Ga₁₁Te₅₆.₂Se₁₆.₈", "family": "chalcogenide glasses", "design": {"Ge": 0, "As": 0, "Sb": 16, "Si": 0, "Ga": 11, "chalcogens": {"Te": 77, "Se": 23}}, "nominal_atomic_percent": {"Sb": 16, "Ga": 11, "Te": 56.21, "Se": 16.79}, "method": "One small cell of this glass, which a learned potential quenched from the melt. r²SCAN-D3 in the DFT code relaxed the atoms without spin, in a cell whose volume the potential had set, and HSE06 was run on the result. A gap lies between a cell's highest filled and lowest empty levels at Γ. The gap without tail states leaves about four orbitals per hundred atoms out of each band. The formation energy is from the elements' crystals, with no correction. The quench is many orders of magnitude faster than any real melt's, and the glass has no hydrogen or pores, so a deposited film may be denser or lighter. This composition may crystallise or unmix when it is really melted. In tests r²SCAN-D3 lowered the potential's resting cells by 20 to 75 meV/atom, so the potential's structures are approximate. No glass with Sb and without Ge was compared with measurements. In such selenides this potential has given Sb four Se at 2.72 Å, where measured Ge–Ga–Sb–Se glasses have three at 2.58 Å, so this network may be its artefact.", "check_against_measurements": "None of these values has been checked against measurements.", "atoms_in_the_cell": {"Ga": 9, "Sb": 13, "Se": 14, "Te": 46}, "shows_crystalline_order": false, "formation_energy_ev_per_atom": -0.12, "r2scan_gap_ev": 0.535, "r2scan_gap_without_tail_states_ev": 1.037, "hse06_gap_ev": 0.745, "hse06_gap_without_tail_states_ev": 1.38, "relaxation": {"converged": true, "steps": 30, "energy_change_ev": -3.96, "largest_force_left_ev_per_angstrom": 0.049}, "structure_from_the_learned_potential": {"cubic_cell_side_angstrom": 13.974, "positions_angstrom": {"Ga": [[9.991, 5.565, 11.898], [11.819, 0.222, 6.216], [1.695, 1.654, 9.767], [10.016, 9.349, 11.86], [4.246, 4.178, 11.242], [5.927, 11.09, 7.325], [7.176, 6.729, 11.838], [9.003, 12.23, 8.532], [8.085, 7.21, 0.862]], "Sb": [[2.608, 8.304, 8.504], [1.139, 10.72, 1.56], [13.228, 8.105, 3.914], [7.938, 8.456, 4.024], [1.234, 0.294, 12.855], [12.917, 7.511, 9.476], [6.127, 3.768, 4.977], [13.339, 1.556, 2.937], [3.168, 11.257, 11.108], [10.19, 3.02, 4.451], [6.064, 13.921, 5.131], [1.363, 4.428, 7.568], [10.509, 1.819, 0.408]], "Se": [[8.146, 5.171, 13.529], [11.441, 7.431, 12.347], [8.06, 11.757, 6.376], [13.691, 0.78, 10.73], [4.563, 3.056, 13.359], [12.529, 2.525, 5.758], [8.626, 6.28, 10.052], [12.747, 0.38, 0.601], [13.02, 8.959, 1.402], [1.828, 1.852, 7.431], [9.819, 7.501, 2.435], [1.908, 4.002, 10.484], [0.459, 7.471, 7.26], [13.774, 12.794, 6.213]], "Te": [[2.624, 6.644, 1.391], [6.578, 1.475, 13.054], [3.279, 9.192, 0.433], [7.575, 3.2, 2.515], [4.64, 6.708, 11.639], [7.628, 9.122, 13.032], [6.027, 7.105, 2.445], [3.265, 6.142, 4.567], [5.699, 3.291, 9.267], [10.44, 5.744, 6.157], [7.133, 12.585, 10.38], [1.123, 13.528, 4.175], [4.781, 11.125, 3.698], [7.691, 1.925, 6.486], [3.578, 0.13, 10.876], [12.655, 4.239, 9.319], [3.226, 13.287, 1.304], [11.319, 9.927, 5.028], [11.154, 11.484, 12.942], [9.179, 13.359, 12.999], [4.103, 1.866, 4.39], [4.928, 11.882, 13.687], [9.83, 9.699, 9.18], [0.098, 6.313, 0.321], [10.725, 0.167, 8.584], [0.607, 11.497, 12.425], [1.31, 7.711, 10.969], [4.345, 13.159, 7.342], [12.586, 10.365, 9.086], [7.337, 11.049, 2.609], [4.119, 5.353, 7.222], [5.003, 9.196, 5.766], [11.451, 11.429, 2.754], [11.607, 4.063, 2.198], [7.801, 6.432, 6.294], [0.904, 4.715, 4.665], [1.768, 11.062, 8.517], [7.248, 0.451, 2.276], [11.212, 3.238, 11.997], [0.852, 3.645, 13.542], [7.81, 2.165, 10.648], [1.497, 9.711, 4.256], [1.817, 2.78, 1.974], [10.45, 13.939, 3.93], [10.151, 3.813, 8.229], [6.048, 10.093, 9.768]]}}, "structure_relaxed_by_dft": {"cubic_cell_side_angstrom": 13.974, "positions_angstrom": {"Ga": [[10.386, 5.986, 11.713], [12.034, 0.269, 6.276], [1.691, 1.462, 10.194], [10.02, 9.602, 11.694], [4.415, 4.055, 11.368], [6.027, 10.95, 7.134], [7.415, 6.579, 11.441], [9.006, 12.246, 8.493], [8.415, 7.265, 0.645]], "Sb": [[2.384, 8.359, 8.085], [1.541, 10.635, 1.957], [13.3, 8.197, 4.1], [8.592, 8.771, 3.891], [0.934, 13.911, 13.154], [12.848, 7.818, 9.508], [5.573, 4.151, 5.005], [12.917, 1.414, 3.099], [2.525, 10.696, 11.26], [9.523, 3.411, 4.109], [6.346, 0.039, 5.137], [1.554, 4.109, 8.004], [10.364, 1.834, 0.082]], "Se": [[8.559, 5.277, 13.257], [11.64, 7.962, 12.325], [8.158, 11.845, 6.303], [13.585, 0.689, 11.081], [4.871, 3.488, 13.703], [12.468, 2.582, 5.697], [9.062, 6.251, 9.725], [12.187, 0.089, 0.775], [13.369, 9.153, 1.634], [2.001, 1.584, 7.845], [10.188, 7.634, 2.172], [2.009, 3.807, 10.936], [0.208, 7.345, 7.181], [13.603, 12.505, 6.061]], "Te": [[2.766, 6.313, 1.514], [6.289, 1.408, 13.336], [3.381, 8.948, 0.59], [7.197, 4.311, 2.486], [4.873, 6.602, 11.102], [7.689, 8.972, 12.738], [6.379, 7.035, 2.288], [3.104, 5.974, 4.638], [5.576, 2.521, 9.632], [10.465, 5.552, 5.696], [6.917, 12.872, 10.089], [0.916, 13.583, 4.128], [4.893, 11.347, 3.736], [7.503, 2.339, 6.39], [3.302, 13.687, 11.441], [12.372, 3.904, 9.11], [4.167, 13.802, 1.683], [11.125, 9.956, 5.042], [10.809, 12.006, 12.284], [8.166, 12.606, 12.664], [4.138, 1.824, 4.392], [4.892, 11.693, 13.917], [9.704, 9.753, 9.053], [0.162, 6.226, 0.633], [10.881, 0.166, 8.682], [0.233, 11.174, 12.882], [1.468, 7.744, 10.783], [4.584, 13.117, 7.103], [12.606, 10.589, 8.965], [6.796, 10.745, 1.8], [4.045, 5.385, 7.472], [5.358, 9.08, 5.464], [11.316, 11.611, 2.801], [11.262, 3.925, 1.752], [8.157, 6.992, 6.036], [0.798, 4.283, 5.081], [1.622, 11.152, 8.622], [8.0, 1.034, 1.631], [12.03, 3.985, 11.815], [0.499, 3.465, 0.035], [7.958, 2.311, 10.989], [1.581, 9.693, 4.698], [1.624, 2.703, 2.401], [10.383, 13.884, 4.124], [9.891, 2.859, 8.363], [6.0, 10.225, 9.661]]}}, "run_times": ["a learned potential's quench at 0.5 K/ps in LAMMPS, 4 melts to a run, 4 runs (399 to 400 atoms): 6,013 to 8,375 s each on 4 vCPUs (AMD EPYC).", "a learned potential's quench of 6 small cells in LAMMPS (80 atoms): 199 s on 4 vCPUs (AMD EPYC).", "r²SCAN-D3 relaxation, 6 runs (80 to 82 atoms): 185 to 886 s each on 16 vCPUs (AMD EPYC, Intel Xeon).", "r²SCAN-D3 single point, 6 runs (80 to 82 atoms): 13 to 18 s each on 16 vCPUs (AMD EPYC).", "HSE06 single point, 6 runs (80 to 82 atoms): 31 to 91 s each on 16 vCPUs (AMD EPYC, Intel Xeon)."]}